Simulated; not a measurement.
{"formula": "Ba4Nd2Cu2O9", "space_group": "P-4n2", "property": "infrared spectrum", "method": {"name": "r²SCAN, from the harmonic vibrations at Γ and the Born charges, with those charges from Berry phases, and with the electronic permittivity in PBEsol+U (U = 7 eV on Cu)", "program": "our DFT code", "known_error": "In our tests of r²SCAN on 200 measured infrared and Raman lines of 41 crystals, half of the frequencies were within 1.6% and nine in ten within 7%, soft ones worst, but no intensity was compared with a measurement; none of those tests used our PAW files with 4f in the core or was on a magnet."}, "notes": ["By symmetry, the optical modes are 10A1 + 11B1, seen in Raman spectra alone; 14B2 + 25E, seen in both Raman and infrared spectra; and 14A2, seen in neither.", "Only a few kinds of bond are examined in naming a mode's motion, so it may also stretch others.", "The lines are at their harmonic, transverse frequencies, and a negative one is imaginary. Stability away from Γ wasn't calculated. Intensities are areas, averaged over directions and for a mole of the formula as it's written. A relative one has the largest as 100, and is null where symmetry forbids the line. Brackets give the direction of the field that is absorbed. Only the main shares of the kinetic energy are given.", "The remaining notes are on the crystal's structure and ground state.", "Nd is calculated as trivalent, with its 4f electrons held in the core, so their moment and levels are left out. Its PAW file is pslibrary's, regenerated with an added f projector that was set by agreement with VASP.", "r²SCAN can choose the wrong magnetic order, or give one to a crystal that really has none."], "caution": "Some of these results are doubtful; see the notes after them.", "values": {"infrared_active_lines": 39, "strongest_line_cm-1": 325, "its_intensity_km_per_mol": 3586, "total_intensity_km_per_mol": 11457, "highest_polar_longitudinal_frequency_cm-1": 599, "lines": [{"frequency_cm-1": -14, "symmetry": "B2 (∥ c)", "relative_intensity": 0, "raman_active": true, "kinetic_energy": "Ba 66%, O 25%"}, {"frequency_cm-1": 58, "symmetry": "B1", "relative_intensity": null, "raman_active": true, "kinetic_energy": "Ba 56%, O 32%"}, {"frequency_cm-1": 59, "symmetry": "E (⊥ c)", "relative_intensity": 0, "raman_active": true, "kinetic_energy": "Ba 73%, Nd 15%"}, {"frequency_cm-1": 60, "symmetry": "E (⊥ c)", "relative_intensity": 0, "raman_active": true, "kinetic_energy": "Ba 45%, Nd 28%, Cu 18%"}, {"frequency_cm-1": 65, "symmetry": "A2", "relative_intensity": null, "raman_active": false, "kinetic_energy": "Nd 69%"}, {"frequency_cm-1": 67, "symmetry": "B1", "relative_intensity": null, "raman_active": true, "kinetic_energy": "Ba 91%"}, {"frequency_cm-1": 73, "symmetry": "E (⊥ c)", "relative_intensity": 0, "raman_active": true, "kinetic_energy": "Ba 99%"}, {"frequency_cm-1": 76, "symmetry": "A2", "relative_intensity": null, "raman_active": false, "kinetic_energy": "Ba 83%"}, {"frequency_cm-1": 79, "symmetry": "A1", "relative_intensity": null, "raman_active": true, "kinetic_energy": "Ba 79%"}, {"frequency_cm-1": 82, "symmetry": "A1", "relative_intensity": null, "raman_active": true, "kinetic_energy": "Ba 97%"}, {"frequency_cm-1": 85, "symmetry": "B2 (∥ c)", "relative_intensity": 0, "raman_active": true, "kinetic_energy": "Nd 49%, Ba 42%"}, {"frequency_cm-1": 89, "symmetry": "A2", "relative_intensity": null, "raman_active": false, "kinetic_energy": "Ba 99%"}, {"frequency_cm-1": 92, "symmetry": "B2 (∥ c)", "relative_intensity": 0, "raman_active": true, "kinetic_energy": "Ba 52%, Nd 41%"}, {"frequency_cm-1": 93, "symmetry": "E (⊥ c)", "relative_intensity": 0, "raman_active": true, "kinetic_energy": "Nd 48%, Ba 47%"}, {"frequency_cm-1": 96, "symmetry": "E (⊥ c)", "relative_intensity": 0, "raman_active": true, "kinetic_energy": "Nd 52%, Ba 44%"}, {"frequency_cm-1": 115, "symmetry": "E (⊥ c)", "relative_intensity": 0, "raman_active": true, "kinetic_energy": "Ba 76%, Cu 16%"}, {"frequency_cm-1": 118, "symmetry": "A2", "relative_intensity": null, "raman_active": false, "kinetic_energy": "Nd 67%, Cu 17%"}, {"frequency_cm-1": 119, "symmetry": "B1", "relative_intensity": null, "raman_active": true, "kinetic_energy": "Ba 29%, Cu 28%, O 22%"}, {"frequency_cm-1": 120, "symmetry": "A2", "relative_intensity": null, "raman_active": false, "kinetic_energy": "Ba 80%"}, {"frequency_cm-1": 124, "symmetry": "B2 (∥ c)", "relative_intensity": 1, "raman_active": true, "kinetic_energy": "O 31%, Cu 31%, Ba 29%"}, {"frequency_cm-1": 128, "symmetry": "A1", "relative_intensity": null, "raman_active": true, "kinetic_energy": "Cu 66%, Ba 30%"}, {"frequency_cm-1": 131, "symmetry": "E (⊥ c)", "relative_intensity": 10, "raman_active": true, "kinetic_energy": "Ba 60%, Nd 15%"}, {"frequency_cm-1": 133, "symmetry": "B1", "relative_intensity": null, "raman_active": true, "kinetic_energy": "Ba 58%, Cu 30%"}, {"frequency_cm-1": 139, "symmetry": "E (⊥ c)", "relative_intensity": 3, "raman_active": true, "kinetic_energy": "Ba 74%"}, {"frequency_cm-1": 140, "symmetry": "B2 (∥ c)", "relative_intensity": 2, "raman_active": true, "kinetic_energy": "O 59%, Ba 35%"}, {"frequency_cm-1": 152, "symmetry": "E (⊥ c)", "relative_intensity": 0, "raman_active": true, "kinetic_energy": "Cu 69%, O 26%"}, {"frequency_cm-1": 155, "symmetry": "A2", "relative_intensity": null, "raman_active": false, "kinetic_energy": "Cu 49%, Nd 25%, O 23%"}, {"frequency_cm-1": 155, "symmetry": "B2 (∥ c)", "relative_intensity": 23, "raman_active": true, "kinetic_energy": "Cu 48%, O 24%, Nd 23%"}, {"frequency_cm-1": 158, "symmetry": "A1", "relative_intensity": null, "raman_active": true, "kinetic_energy": "Ba 52%, Nd 41%"}, {"frequency_cm-1": 159, "symmetry": "B1", "relative_intensity": null, "raman_active": true, "kinetic_energy": "O 41%, Ba 40%, Cu 18%"}, {"frequency_cm-1": 171, "symmetry": "B2 (∥ c)", "relative_intensity": 0, "raman_active": true, "kinetic_energy": "O 50%, Cu 30%"}, {"frequency_cm-1": 176, "symmetry": "E (⊥ c)", "relative_intensity": 7, "raman_active": true, "kinetic_energy": "Nd 43%, Cu 38%"}, {"frequency_cm-1": 179, "symmetry": "A2", "relative_intensity": null, "raman_active": false, "kinetic_energy": "O 41%, Cu 32%, Nd 16%"}, {"frequency_cm-1": 184, "symmetry": "A1", "relative_intensity": null, "raman_active": true, "kinetic_energy": "Ba 41%, Nd 28%, Cu 25%"}, {"frequency_cm-1": 184, "symmetry": "B1", "relative_intensity": null, "raman_active": true, "kinetic_energy": "Nd 60%, Ba 24%"}, {"frequency_cm-1": 198, "symmetry": "E (⊥ c)", "relative_intensity": 4, "raman_active": true, "kinetic_energy": "Cu 45%, Nd 34%"}, {"frequency_cm-1": 209, "symmetry": "A2", "relative_intensity": null, "raman_active": false, "kinetic_energy": "O 74%"}, {"frequency_cm-1": 223, "symmetry": "E (⊥ c)", "relative_intensity": 50, "raman_active": true, "kinetic_energy": "O 88%"}, {"frequency_cm-1": 224, "symmetry": "B2 (∥ c)", "relative_intensity": 0, "raman_active": true, "kinetic_energy": "O 61%, Nd 31%"}, {"frequency_cm-1": 239, "symmetry": "E (⊥ c)", "relative_intensity": 9, "raman_active": true, "kinetic_energy": "O 92%"}, {"frequency_cm-1": 256, "symmetry": "E (⊥ c)", "relative_intensity": 0, "raman_active": true, "kinetic_energy": "O 96%"}, {"frequency_cm-1": 257, "symmetry": "A2", "relative_intensity": null, "raman_active": false, "kinetic_energy": "O 98%"}, {"frequency_cm-1": 258, "symmetry": "B2 (∥ c)", "relative_intensity": 25, "raman_active": true, "kinetic_energy": "O 95%"}, {"frequency_cm-1": 293, "symmetry": "E (⊥ c)", "relative_intensity": 4, "raman_active": true, "kinetic_energy": "O 97%"}, {"frequency_cm-1": 294, "symmetry": "E (⊥ c)", "relative_intensity": 2, "raman_active": true, "kinetic_energy": "O 94%"}, {"frequency_cm-1": 298, "symmetry": "E (⊥ c)", "relative_intensity": 0, "raman_active": true, "kinetic_energy": "O 97%"}, {"frequency_cm-1": 299, "symmetry": "B2 (∥ c)", "relative_intensity": 0, "raman_active": true, "kinetic_energy": "O 94%"}, {"frequency_cm-1": 309, "symmetry": "A1", "relative_intensity": null, "raman_active": true, "kinetic_energy": "O 89%"}, {"frequency_cm-1": 324, "symmetry": "A2", "relative_intensity": null, "raman_active": false, "kinetic_energy": "O 79%, Cu 21%"}, {"frequency_cm-1": 325, "symmetry": "E (⊥ c)", "relative_intensity": 100, "raman_active": true, "kinetic_energy": "O 86%"}, {"frequency_cm-1": 326, "symmetry": "B2 (∥ c)", "relative_intensity": 36, "raman_active": true, "kinetic_energy": "O 81%, Cu 19%"}, {"frequency_cm-1": 326, "symmetry": "B1", "relative_intensity": null, "raman_active": true, "kinetic_energy": "O 99%"}, {"frequency_cm-1": 330, "symmetry": "A1", "relative_intensity": null, "raman_active": true, "kinetic_energy": "O 99%"}, {"frequency_cm-1": 335, "symmetry": "A2", "relative_intensity": null, "raman_active": false, "kinetic_energy": "O 82%"}, {"frequency_cm-1": 342, "symmetry": "A1", "relative_intensity": null, "raman_active": true, "kinetic_energy": "O 100%"}, {"frequency_cm-1": 345, "symmetry": "B1", "relative_intensity": null, "raman_active": true, "kinetic_energy": "O 100%"}, {"frequency_cm-1": 361, "symmetry": "E (⊥ c)", "relative_intensity": 0, "raman_active": true, "kinetic_energy": "O 86%"}, {"frequency_cm-1": 372, "symmetry": "B2 (∥ c)", "relative_intensity": 0, "raman_active": true, "kinetic_energy": "O 77%, Cu 22%"}, {"frequency_cm-1": 373, "symmetry": "E (⊥ c)", "relative_intensity": 2, "raman_active": true, "kinetic_energy": "O 97%"}, {"frequency_cm-1": 379, "symmetry": "B1", "relative_intensity": null, "raman_active": true, "kinetic_energy": "O 96%"}, {"frequency_cm-1": 392, "symmetry": "A2", "relative_intensity": null, "raman_active": false, "kinetic_energy": "O 98%"}, {"frequency_cm-1": 404, "symmetry": "E (⊥ c)", "relative_intensity": 3, "raman_active": true, "kinetic_energy": "O 94%"}, {"frequency_cm-1": 437, "symmetry": "E (⊥ c)", "relative_intensity": 0, "raman_active": true, "kinetic_energy": "O 100%"}, {"frequency_cm-1": 442, "symmetry": "B2 (∥ c)", "relative_intensity": 0, "raman_active": true, "kinetic_energy": "O 92%", "motion": "stretches Cu–O"}, {"frequency_cm-1": 443, "symmetry": "A1", "relative_intensity": null, "raman_active": true, "kinetic_energy": "O 97%", "motion": "stretches Cu–O"}, {"frequency_cm-1": 445, "symmetry": "B1", "relative_intensity": null, "raman_active": true, "kinetic_energy": "O 97%"}, {"frequency_cm-1": 468, "symmetry": "E (⊥ c)", "relative_intensity": 1, "raman_active": true, "kinetic_energy": "O 96%"}, {"frequency_cm-1": 468, "symmetry": "A1", "relative_intensity": null, "raman_active": true, "kinetic_energy": "O 98%"}, {"frequency_cm-1": 469, "symmetry": "A2", "relative_intensity": null, "raman_active": false, "kinetic_energy": "O 83%", "motion": "stretches Cu–O"}, {"frequency_cm-1": 478, "symmetry": "E (⊥ c)", "relative_intensity": 11, "raman_active": true, "kinetic_energy": "O 84%", "motion": "stretches Cu–O"}, {"frequency_cm-1": 513, "symmetry": "B1", "relative_intensity": null, "raman_active": true, "kinetic_energy": "O 93%"}, {"frequency_cm-1": 572, "symmetry": "E (⊥ c)", "relative_intensity": 0, "raman_active": true, "kinetic_energy": "O 87%", "motion": "stretches Cu–O"}, {"frequency_cm-1": 574, "symmetry": "B2 (∥ c)", "relative_intensity": 22, "raman_active": true, "kinetic_energy": "O 87%", "motion": "stretches Cu–O"}, {"frequency_cm-1": 574, "symmetry": "A2", "relative_intensity": null, "raman_active": false, "kinetic_energy": "O 87%", "motion": "stretches Cu–O"}]}, "structure": {"cell": {"a": 11.981, "c": 3.869}, "sites": [["Ba", "8i", 0.1126, 0.1706, 0.7572], ["Nd", "4f", 0.3892, 0.1108, 0.25], ["Cu", "4f", 0.1012, 0.3988, 0.25], ["O", "2a", 0, 0, 0], ["O", "4f", 0.2539, 0.2461, 0.25], ["O", "4g", 0.4065, 0.9065, 0.25], ["O", "8i", 0.0231, 0.7107, 0.2505]], "relaxed_in": "r²SCAN", "starting_structure": "a measured one from the Crystallography Open Database"}, "ground_state": {"method": "r²SCAN", "program": "our DFT code", "energy_above_hull_meV_per_atom": 0, "magnetic_order_without_4f_moments": "antiferromagnetic"}, "notes_on_the_results": {"notes": ["HSE06 gave no electronic permittivity. One of its runs stopped before its end. So PBEsol stood in for HSE06, with a U of 7 eV on Cu. In our tests PBEsol+U's value was 8 to 34% above HSE06's in seven magnets, and 81% in one with a narrow gap, so it doesn't compare well with another crystal's in HSE06.", "The Born charges, as means over directions and each element's atoms, are 2.75 for Ba, 3.77 for Nd, 1.61 for Cu and −2.42 for O. A line's dipole needn't follow from the mean Born charges, since their principal values run from 0.96 to 2.28 for Cu and from −3.51 to −1.70 for O.", "The lowest vibration at Γ, at 14i cm⁻¹, is too near zero to tell whether the crystal would distort.", "The remaining notes are on the crystal's structure and ground state.", "Without a U, the gap in r²SCAN of a compound with moments on an open d shell can be several times too narrow."]}, "run_times": {"this_property": ["Our DFT code, r²SCAN finite-difference Γ-point phonons with their ground state (68 atoms, 24 k-points, spin-polarised): 3.0 h on 16 vCPUs (AMD EPYC).", "Our DFT code, r²SCAN single point with Berry-phase polarisation, 27 runs (68 atoms, 5×5×5 k-mesh, spin-polarised): 3.6 to 18 min each on 16 vCPUs, summing to 4.0 h.", "Our DFT code, HSE06 single point, unfinished (68 atoms, 3×3×3 k-mesh, spin-polarised): 5.0 h on 16 vCPUs (AMD EPYC).", "Our DFT code, PBEsol+U single point, 3 runs (68 atoms, spin-polarised): from 47 s (3×3×3 k-mesh) to 2.2 min (45 k-points) on 16 vCPUs, summing to 3.9 min.", "Our DFT code, PBEsol+U search for the lowest filling of the orbitals (68 atoms, 3 k-points, spin-polarised, light settings): 40 s on 4 vCPUs (AMD EPYC).", "Our DFT code, PBEsol+U single point with band energies, 2 runs (68 atoms, 45 k-points, spin-polarised): 7.2 min (bands at 18 k-points) and 8.3 min (bands at 22 k-points) on 16 vCPUs (Intel Xeon).", "Our DFT code, PBEsol+U DFPT permittivity and Born charges with their ground state (68 atoms, 24 k-points, 128-point k-mesh for the field's response in a reduced basis, spin-polarised): 58 min on 32 vCPUs (Intel Xeon).", "Together these used 227 vCPU-hours."]}}